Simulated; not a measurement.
{"formula": "Ba2H2BrCl", "space_group": "P4mm", "property": "Bader charges", "method": {"name": "r²SCAN, with Bader's analysis of the density", "program": "our DFT code", "known_error": "In our tests on over 100 crystals, our DFT code's and VASP's mean charges of an element differed by 0.01 e in the median, and by about 0.3 e at most, in perchlorates, where our DFT code's match a calculation with all the electrons."}, "notes": ["A Bader charge is not an oxidation state: in a salt it's usually smaller, and in an alloy it also counts how the atoms share the space.", "Our own script averages the atoms' charges, and gives any maximum of the density on a bond between two like atoms of a non-metal or metalloid to those atoms.", "The remaining notes are on the crystal's structure and ground state.", "The gap in r²SCAN is typically 20 to 30% too narrow, by our tests."], "structure": {"cell": {"a": 4.477, "c": 7.334}, "sites": [["Ba", "1a", 0, 0, 0], ["Ba", "1b", 0.5, 0.5, 0.4], ["H", "2c", 0.5, 0, 0.2009], ["Br", "1a", 0, 0, 0.5479], ["Cl", "1b", 0.5, 0.5, 0.8599]], "relaxed_in": "r²SCAN", "starting_structure": "a calculated one from the Open Quantum Materials Database"}, "values": {"mean_charges_e": {"Ba": 1.52, "H": -0.71, "Br": -0.79, "Cl": -0.83}, "mean_basin_volumes_Å3": {"Ba": 26.6, "H": 12.3, "Br": 36.4, "Cl": 32.8}}, "ground_state": {"method": "r²SCAN", "program": "our DFT code", "energy_above_hull_meV_per_atom": 6, "magnetic_order": "none"}, "run_times": {"this_property": ["Our DFT code, r²SCAN single point with Bader charges (6 atoms, 294 k-points): 13 s on 4 vCPUs (Intel Xeon)."]}}